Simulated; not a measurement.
{"formula": "LiTlPuBr6", "space_group": "P-31c", "property": "magnetic ground state among collinear orders", "method": {"name": "r²SCAN+rVV10", "program": "dft", "known_error": "On compounds of Ce, Yb and the actinides in our tests, it told rightly whether a magnet has a net moment or is an antiferromagnet in 29 of 41, and gave moments to 30 of 43 that have no magnetic order."}, "notes": ["The moments are spins alone, and a site's is that within a sphere whose radius is about 0.4 of its atom's shortest bond.", "The values with spin–orbit coupling rest on a further run, with no atom moved and the spins started along c. All the others leave it out. A small change in an actinide's spin doesn't show that the coupling matters little.", "A partly filled 5f shell has several states in r²SCAN, and a calculation can end in one that is up to 0.1 eV per atom above the lowest, with another gap and another ranking of the magnetic orders.", "The moments on plutonium are the spins alone, without the orbital moment, which opposes the spin and is usually as large or larger. The real moments on plutonium, and their order, may be quite different, or they may vanish. With five 5f electrons plutonium's real moment is about 1 μB at most, and with six it is zero, so a larger spin here doesn't mean a larger real moment.", "r²SCAN puts the filled 5f levels of plutonium too high and the empty ones too low, so the real gap may be much wider than r²SCAN's, as it was by 1.5 to 2 eV in our tests of three dioxides."], "caution": "Some of these results are doubtful; see the notes after them.", "structure": {"cell": {"a": 7.016, "c": 14.225}, "sites": [["Li", "2c", "1/3", "2/3", 0.25], ["Tl", "2b", 0, 0, 0], ["Pu", "2d", "2/3", "1/3", 0.25], ["Br", "12i", -0.0016, 0.3688, 0.6357]], "relaxed_in": "r²SCAN+rVV10", "starting_structure": "a calculated one from the Alexandria database"}, "values": {"magnetic_order": "ferromagnetic", "kind_of_order_is_decided_in_this_method": false, "net_moment_μB_per_formula_unit": 4.0, "magnetisation_T": 0.15, "site_moments_μB": {"Pu": 4.03, "Br": -0.04}, "with_spin_orbit": {"sizes_of_spin_moments_μB": {"Pu": 3.82}, "net_spin_moment_μB_per_formula_unit": 3.86}, "without_it_on_the_same_k_points": {"sizes_of_spin_moments_μB": {"Pu": 4.03}, "net_spin_moment_μB_per_formula_unit": 4.0}, "list_of_orders": [{"order": "parallel spins", "energy_meV_per_magnetic_atom": 0}, {"order": "spins opposed in none of the Pu–Pu pairs at 7.02 Å and half at 8.19 Å", "energy_meV_per_magnetic_atom": 0.4}, {"order": "spins opposed in none of the Pu–Pu pairs at 7.02 Å and all at 8.19 Å", "energy_meV_per_magnetic_atom": 0.7}, {"order": "spins opposed in 2/3 of the Pu–Pu pairs at 7.02 Å and 2/3 at 8.19 Å", "energy_meV_per_magnetic_atom": 1.1}]}, "ground_state": {"method": "r²SCAN+rVV10", "program": "dft", "energy_above_hull_meV_per_atom": 34}, "notes_on_the_results": {"notes": ["By their coarse meshes of k-points, the list's energies can be several meV off.", "The magnetic order is undecided, since the lowest states are too close to rank with confidence. One of them has opposed spins and no net moment, and the values are for another. The spins lie 7.0 Å or more apart and hardly couple, so they would be paramagnetic at all but the lowest temperatures.", "This is the lowest state found from six collinear starts. The list's distances and energies, per Pu, are from rougher runs with fewer k-points, on the structure relaxed from parallel spins. With the full k-points, and relaxed only where that promised a gain, the best other state lies 0.4 meV per Pu higher. The gap depends on the order: in r²SCAN+rVV10 and on the same k-points, another state, with opposed spins and no net moment, has a gap that is 0.06 eV wider. The list leaves out further states, from +1.3 up."]}}